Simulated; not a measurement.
{"formula": "Ag4GeO4", "space_group": "P-1", "property": "elastic stiffness", "method": {"name": "r²SCAN, from the stresses under small strains with the atoms relaxed, at 0 K", "program": "dft", "known_error": "In our tests of r²SCAN on semiconductors and insulators without moments, the bulk modulus was typically 6% from the measured one (167 crystals), and the shear modulus 4%, mostly too high (57). The strained cells have tetrahedra with Blöchl's correction."}, "notes": ["The remaining notes are on the crystal's structure and ground state.", "A real form can lie above another if it is made at high pressure or temperature. DFT can also misrank two forms, as r²SCAN puts rutile above anatase, and hcp Co above bcc.", "r²SCAN puts Cu's and Ag's filled d levels too high, so such a compound's gap is typically 0.8 to 1.5 eV too narrow, and can close."], "values": {"bulk_modulus_GPa": null, "shear_modulus_GPa": null, "young_modulus_GPa": null, "poisson_ratio": null, "elastically_stable": null, "elastic_constants_GPa": null, "density_g_per_cm3": 7.21}, "structure": {"cell": {"a": 6.475, "b": 8.466, "c": 10.089, "alpha": 107.22, "beta": 93.4, "gamma": 95.39}, "sites": [["Ag", "2i", 0.0191, 0.0161, 0.2485], ["Ag", "2i", 0.0509, 0.4227, 0.8603], ["Ag", "2i", 0.0892, 0.3634, 0.3703], ["Ag", "2i", 0.2273, 0.8226, 0.9143], ["Ag", "2i", 0.3229, 0.1823, 0.5268], ["Ag", "2i", 0.4128, 0.6016, 0.6686], ["Ag", "2i", 0.4436, 0.6525, 0.1618], ["Ag", "2i", 0.48, 0.9649, 0.7439], ["Ge", "2i", 0.199, 0.7699, 0.4412], ["Ge", "2i", 0.2771, 0.2483, 0.0603], ["O", "2i", 0.0478, 0.347, 0.5786], ["O", "2i", 0.0824, 0.355, 0.1543], ["O", "2i", 0.2214, 0.9519, 0.5868], ["O", "2i", 0.2222, 0.2203, 0.8826], ["O", "2i", 0.2422, 0.8248, 0.2898], ["O", "2i", 0.2802, 0.0578, 0.0984], ["O", "2i", 0.3866, 0.6385, 0.4661], ["O", "2i", 0.4801, 0.6243, 0.8881]], "relaxed_in": "r²SCAN", "starting_structure": "a measured one from the Crystallography Open Database"}, "ground_state": {"method": "r²SCAN", "program": "dft", "energy_above_hull_meV_per_atom": 17, "magnetic_order": "none"}, "notes_on_the_results": {"notes": ["A strain of about 1% moves atoms by up to 0.68 Å, too far for the stresses to be taken as linear in it, so there are no reliable elastic constants. The crystal is very soft along that motion, or unstable. Atoms of the site Ag7, counting that element's sites in the structure's order, move furthest, one of them roughly along [101], under the strain ε₃ = −1% (x along a and y in the plane of a and b).", "A linear fit to the stresses all the same gives, in GPa, C₁₁ = 62.1, C₁₂ = 59.0, C₁₃ = 39.9, C₂₂ = 82.4, C₂₃ = 58.6, C₃₃ = 67.7, C₄₄ = 17.9, C₅₅ = 14.5, C₆₆ = 13.5, C₁₄ = 3.4, C₁₅ = 4.5, C₁₆ = −1.0, C₂₄ = −0.7, C₂₅ = 1.0, C₂₆ = −7.8, C₃₄ = 6.2, C₃₅ = 6.0, C₃₆ = 1.0, C₄₅ = −8.2, C₄₆ = −0.8, C₅₆ = −6.4 (atoms relaxed under strains of about 1%, x along a and y in the plane of a and b). By those the crystal would be mechanically unstable, but such a fit can't show that it is. These numbers may be far off, and don't count as results.", "The remaining notes are on the crystal's structure and ground state.", "The crystal lies 17 meV per atom above another structure of this formula, one built by analogy in space group P4_2/n."]}, "run_times": {"this_property": ["r²SCAN relaxation in a fixed cell for the elastic constants, 12 runs (36 atoms, 240 k-points): from 75 s (7 steps) to 3.2 min (10 steps) on 16 vCPUs (AMD EPYC), summing to 24 min."]}}